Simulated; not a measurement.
{"title": "Dissociative adsorption, on bare Co(0001): B₂H₆ dissociates at its B–H bond", "sort": "dissociative adsorption", "process": "Steps of this sort occur in chemical vapour and atomic layer deposition. These molecules and this surface are one of many combinations that were calculated for comparison, and need not be a working process.", "equation": "B₂H₆ → H* + B₂H₅*", "notation": "A star marks what is bound to the surface.", "surface": "bare Co(0001)", "molecules": ["B₂H₆, diborane"], "series": [{"series": "on several surfaces: B₂H₆ dissociates at its B–H bond", "what_changes": "the surface", "here": "bare Co(0001)"}], "method": {"slab": "The slab was cut from the bulk crystal, with 4 atomic layers. The lowest 2 are held at the bulk's places. The cell has r²SCAN+rVV10's own lattice constants. For this record DFT relaxed all but the 32 held atoms of the slab's 64 (Co₆₄), in a periodic cell of 9.85 by 9.85 Å at 120° (0.84 nm²) that is 25 Å high.", "dft": "Plane-wave PAW DFT in our DFT code, with a cutoff of 510 eV (around which the plane waves fade out), a 3×3 mesh of k-points shifted from Γ by 0.5 and 0.5 of a step, Gaussian smearing of 0.2 eV and a dipole correction. Each gas is one molecule in a box, at the same cutoff. Structures were converged on r²SCAN+rVV10's own forces, to 0.03 eV/Å unless a doubt says otherwise, by our optimiser, in which a learned potential only chooses the next point. Each energy is then a single point with a search for lower electronic states, magnetic ones included. That search keeps the metal's magnetic order.", "search": "Paths were searched with the potential PET-OMat (PET-OMat-S 1.0, learned from PBE with spin), with D3(BJ) added. From 2 choices of reacting atoms it relaxed 224 poses with the bonds half made, tried to climb from 32 of them to saddles, and drove the bonds from 20 other starts, and found 34 paths, repeats included. The choices were of these sorts: over one Co atom; with the molecule's B brought to a Co atom bonded to nine Co, and its H to a Co atom bonded to nine Co. A second learned potential made 163 further searches for saddles and relaxed 200 poses of the adsorbed gas. 6 of the lowest paths were then tried in DFT. The record gives one that runs downhill from the gas if there is one, and otherwise the lowest, preferring those without side reactions. A lower path, or another reaction altogether, may exist. Any barrier between the gas and the path's start wasn't searched for in DFT.", "zero_point_terms": "They are harmonic, from the vibrations of 9 atoms at and around the reacting bonds, with all the others held. Each is for r²SCAN+rVV10's own states, and needn't suit a method whose value is between others."}, "known_errors": ["This sort of step missed our check against measurements. Against 10 barriers from the gas to the dissociation of H₂, CH₄ and NH₃ on elemental metals, derived from experiments, r²SCAN+rVV10 was off by 0.34 eV on average (55% of their mean size), and too low in 9. Of 24 differences over 0.3 eV between those cases, r²SCAN+rVV10 had the right sign in 24, and was off by 0.26 eV (35%) on average. Most of the references are for a rigid face, where ours relaxes. That of H₂ on Ru is on the way in from the gas, where ours is a later saddle. No precursor was checked.", "In 97 random steps of this kind, searched with one potential, a second search with twice the tries found a path more than 0.1 eV lower, or one with no barrier, in 16, where barriers averaged 0.9 eV. Three slower ones hadn't ended, and neither search can find a mechanism that wasn't among its routes.", "On our structures, mostly of non-metals, VASP's single points repeated 133 of r²SCAN+rVV10's barriers to 0.008 eV on average (1% of their mean size), and 159 reaction energies to 0.012 eV (1%). A finer k-mesh moved such values by under 0.01 eV on average (under 1%), and by 0.17 eV at most.", "Energies are electronic ones, extrapolated to no smearing, with no zero-point, thermal or entropy terms and no spin–orbit coupling. They hold for this slab and coverage, and the slab's size wasn't varied for this case."], "reacting_bonds": {"site_and_mechanism": "over one Co atom", "bonds_to_break": ["B65–H66"], "pairs_that_the_search_drew_together": ["B65–Co52", "H66–Co52"]}, "outcome": "No barrier was found along this path. DFT followed it downhill to the reacted state. It starts 0.94 eV below the reactants apart, with the gas's nearest atom 1.5 Å from one of the surface's. That took a rough scan of the bonds' lengths out of a shallow minimum, which rose by no more than 0.01 eV.", "values": [{"quantity": "barrier from the path's start to its end", "definition": "No saddle was found, in r²SCAN+rVV10. The other methods didn't test that.", "eV": {"r²SCAN+rVV10": 0.0}}, {"quantity": "adsorption energy", "definition": "The energy of the path's start less that of the reactants apart. It's negative where the gas binds, before it reacts. Only places near the reacting sites were searched.", "eV": {"r²SCAN+rVV10": -0.94, "rev-vdW-DF2": -0.87, "RPBE": -0.15}, "zero_point_term_to_add_eV": {"r²SCAN+rVV10": -0.09}}, {"quantity": "reaction energy", "definition": "The energy of the path's end less that of the reactants apart. It's negative where the step releases energy. The product is the minimum in which this path ends, and may not be the lowest.", "eV": {"r²SCAN+rVV10": -1.58, "rev-vdW-DF2": -1.38, "RPBE": -0.59}, "zero_point_term_to_add_eV": {"r²SCAN+rVV10": -0.09}}], "notes": ["A separate search over sites and conformers found no product of this equation alone that lies more than 0.05 eV below this path's."], "states": {"about": "All of these are r²SCAN+rVV10's, unless a key names another method. An atom's number is its place in the cell, and a bonded neighbour is any atom within about 1.3 times the sum of the covalent radii, which at a saddle can be a mere contact. Energies count from the surface before the step, with any arriving gas far away. Stiff vibrations are the harmonic ones above 1300 cm⁻¹, of the atoms around the reacting bonds alone. Atoms' moments are Hirshfeld's. Where a molecule has no bound empty level, its LUMO is a state of its box. A d band's centre is taken from 10 eV below the Fermi level to 5 eV above. The dipole is the whole cell's, and is positive where its positive end is on top.", "in_order": [{"state": "the surface before the step", "is": "a minimum", "bonded_neighbours_Å": {"Co52": "9 Co at 2.39 to 2.46"}, "bader_charges_e": {"Co52": -0.02}, "moments_muB": {"cell": 114.57, "Co52": 1.8}, "work_function_eV": 5.11, "d_band_centres_from_the_fermi_level_eV": {"Co52": -1.72}, "cell's_moment_by_method_muB": {"r²SCAN+rVV10": 114.6, "rev-vdW-DF2": 106.6, "RPBE": 107.5}, "dipole_e_Å": 0.02}, {"state": "the arriving gas", "is": "a molecule of B₂H₆", "lengths_Å": {"B65–H66": 1.19}, "stiff_vibrations_per_cm": [1714, 1884, 2027, 2184, 2597, 2612, 2690, 2705], "bonded_neighbours_Å": {"B65": "H68 1.19, H66 1.19, H71 1.31, H67 1.31, B69 1.75", "H66": "B65 1.19"}, "bader_charges_e": {"B65": 1.89, "H66": -0.61}, "homo_lumo_gap_eV": {"r²SCAN+rVV10": 6.54}}, {"state": "the path's start", "is": "a minimum", "energy_eV": -0.94, "lengths_Å": {"B65–H66": 1.4, "B65–Co52": 2.07, "H66–Co52": 1.55}, "stiff_vibrations_per_cm": [1538, 1591, 1817, 1854, 2030, 2145, 2590, 2691], "bonded_neighbours_Å": {"Co52": "H66 1.55, B65 2.07, 9 Co at 2.45 to 2.50", "B65": "H71 1.36, H67 1.38, H66 1.40, H68 1.40, B69 1.80, Co52 2.07, Co56 2.07", "H66": "B65 1.40, Co52 1.55"}, "bader_charges_e": {"Co52": -0.02, "B65": 1.06, "H66": -0.33, "sum over the atoms from the gas": -0.23}, "moments_muB": {"cell": 114.22, "Co52": 1.36, "B65": -0.05, "H66": -0.02}, "work_function_eV": 4.92, "dipole_e_Å": 0.11, "other_bonds_since_the_reactants": "Co56–B65 and Co56–H68 formed"}, {"state": "the path's end", "is": "a minimum", "energy_eV": -1.58, "lengths_Å": {"B65–H66": 3.06, "B65–Co52": 2.19, "H66–Co52": 1.76}, "stiff_vibrations_per_cm": [1342, 1499, 1631, 1903, 1941, 2100, 2584, 2684], "bonded_neighbours_Å": {"Co52": "H66 1.76, B65 2.19, 9 Co at 2.43 to 2.51", "B65": "H68 1.29, H67 1.34, H71 1.35, B69 1.77, Co56 2.01, Co51 2.18, Co52 2.19", "H66": "Co49 1.74, Co64 1.74, Co52 1.76"}, "bader_charges_e": {"Co52": 0.11, "B65": 0.95, "H66": -0.36, "sum over the atoms from the gas": -0.6}, "moments_muB": {"cell": 114.47, "Co52": 1.62, "B65": -0.05, "H66": 0.0}, "work_function_eV": 4.97, "dipole_e_Å": 0.09, "other_bonds_since_the_reactants": "Co49–H66, Co51–B65, Co56–B65, Co56–H68 and Co64–H66 formed"}]}, "structures": {"about": "Positions in Å of the reacting groups and the atoms that hold them, with the vacuum along +z. The slab is periodic in its plane, so two bonded atoms may be printed a cell apart. The minima and saddles are r²SCAN+rVV10's.", "the path's start": "Co49 -3.70 9.25 11.98; Co51 -1.23 4.97 11.98; Co52 -2.47 7.12 12.09; Co56 0.00 7.12 12.09; Co64 -4.93 7.11 11.98; B65 -1.23 7.12 13.76; H66 -2.62 7.19 13.63; H67 -1.23 8.10 14.72; H68 0.16 7.17 13.63; B69 -1.23 7.11 15.56; H70 -0.19 7.09 16.12; H71 -1.24 6.13 14.70; H72 -2.29 7.10 16.12", "the path's end": "Co49 -3.69 9.24 12.02; Co51 -1.25 4.98 12.02; Co52 -2.46 7.09 12.08; Co56 0.02 7.12 12.09; Co64 -4.93 7.11 12.02; B65 -1.07 6.44 13.63; H66 -3.73 7.84 13.05; H67 -1.92 7.01 14.50; H68 0.05 7.08 13.77; B69 -1.58 6.01 15.28; H70 -0.85 6.35 16.15; H71 -0.94 5.31 14.36; H72 -2.59 5.41 15.45"}, "run_times": ["search for the step's paths with the learned potential PET-OMat and D3(BJ) (72 atoms): 580 s on 16 vCPUs (Intel Xeon).", "first guesses at the step's saddles with the learned potential PET-OMat and D3(BJ) (72 atoms): 176 s on 16 vCPUs (AMD EPYC).", "searches for saddles and their ends with a learned potential, and not DFT, 3 runs (72 atoms): 22 to 92 s each on one shared H100.", "turning groups about their bonds, with no energies: 2 s on 4 vCPUs (AMD EPYC).", "relaxations with a learned potential, and not DFT, 2 runs (72 atoms): 17 s each on one shared H100.", "checks of the proposed structures with the learned potential PET-OMat and D3(BJ), 2 runs (72 atoms): 15 to 40 s each on 8 vCPUs (AMD EPYC).", "r²SCAN+rVV10 relaxation in our DFT code, with the learned potential PET-OMat choosing the steps, 7 runs (64 to 72 atoms): 420 to 1,870 s each on 16 vCPUs (AMD EPYC, Intel Xeon).", "r²SCAN+rVV10 single point in our DFT code, with a search for lower electronic states, 9 runs (64 to 72 atoms): 304 to 769 s each on 16 vCPUs (AMD EPYC, Intel Xeon, Intel Xeon 6975P-C).", "r²SCAN+rVV10 relaxation of a molecule in our DFT code, with the learned potential PET-MAD choosing the steps (8 atoms): 33 s on 8 vCPUs (Intel Xeon).", "r²SCAN+rVV10 single point of a molecule in our DFT code, with a search for lower electronic states (8 atoms): 34 s on 8 vCPUs (Intel Xeon).", "r²SCAN+rVV10 search for saddles and their ends in our DFT code, with the learned potential PET-OMat choosing the steps (72 atoms): 7,039 s on 16 vCPUs (AMD EPYC).", "search for the lowest product with the learned potential PET-OMat and D3(BJ) (72 atoms): 125 s on 16 vCPUs (AMD EPYC).", "rev-vdW-DF2 single point of a molecule in our DFT code, with a search for lower electronic states (8 atoms): 20 s on 8 vCPUs (AMD EPYC).", "RPBE single point of a molecule in our DFT code, with a search for lower electronic states (8 atoms): 12 s on 8 vCPUs (AMD EPYC).", "rev-vdW-DF2 single point in our DFT code, with a search for lower electronic states (64 atoms): 199 s on 16 vCPUs (AMD EPYC).", "RPBE single point in our DFT code, with a search for lower electronic states (64 atoms): 207 s on 16 vCPUs (AMD EPYC).", "rev-vdW-DF2 single points on 2 structures in our DFT code, with a search for lower electronic states (72 atoms): 446 s on 16 vCPUs (Intel Xeon).", "RPBE single points on 2 structures in our DFT code, with a search for lower electronic states (72 atoms): 663 s on 16 vCPUs (AMD EPYC 9755).", "r²SCAN+rVV10 force constants by finite differences in our DFT code, 3 runs (64 to 72 atoms): 663 to 3,475 s each on 16 vCPUs (AMD EPYC, Intel Xeon).", "r²SCAN+rVV10 force constants by finite differences in our DFT code (8 atoms): 192 s on 8 vCPUs (AMD EPYC)."]}